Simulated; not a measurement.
{"formula": "RbNdO2", "space_group": "R-3m", "property": "band gap", "method": {"name": "HSE06, without phonons or spin–orbit coupling", "program": "our DFT code"}, "notes": ["Real 4f levels can lie within the gap, and absorb light below it.", "Coordinates of k are in the reciprocal axes of the conventional cell.", "The remaining notes are on the crystal's structure and ground state.", "Nd is calculated as trivalent, with its 4f electrons held in the core, so their moment and levels are left out. Its PAW file is pslibrary's, regenerated with an added f projector that was set by agreement with VASP."], "structure": {"cell": {"a": 3.647, "c": 19.679}, "sites": [["Rb", "3a", 0, 0, 0], ["Nd", "3b", 0, 0, 0.5], ["O", "6c", 0, 0, 0.2275]], "relaxed_in": "r²SCAN", "starting_structure": "a measured one from the Crystallography Open Database"}, "values": {"band_gap_eV": 4.84, "gap_type": "indirect", "valence_top_at": "Γ", "conduction_bottom_at": "zone-boundary point k = (0, 0.5, 1)", "least_direct_gap_eV": 4.9, "least_direct_gap_at": "zone-boundary point k = (0, 0.5, 1)"}, "ground_state": {"method": "r²SCAN", "program": "our DFT code", "energy_above_hull_meV_per_atom": 0, "band_gap_eV": 3.85, "magnetic_order_without_4f_moments": "none"}, "notes_on_the_results": {"on_the_method": {"known_error": "In our tests on crystals other than halides to which it gave 4 to 6 eV, HSE06 missed 14 measured band gaps by 0.4 eV on average, nearly always too narrow, and 28 edges of absorption by as much, either way."}}, "run_times": {"this_property": ["Our DFT code, HSE06 single point with band energies (4 atoms, 64 k-points, bands at 3 k-points): 10 s on 16 vCPUs (AMD EPYC)."]}}